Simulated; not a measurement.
{"formula": "La6SnP2Se3", "space_group": "C2/m", "property": "relaxed structure and formation energy", "method": {"name": "r²SCAN+rVV10", "program": "dft"}, "notes": ["A learned potential took the relaxation's first steps, and DFT finished it. No distortion of lower symmetry was looked for, except any that an order of spins or orbitals brings, so the crystal may be unstable against one.", "The values with spin–orbit coupling rest on a further run, with no atom moved. All the others leave it out.", "The hull is built from a list of measured and predicted phases of these elements, in the same method. Most of those were relaxed by a learned potential and then loosely by DFT, which in a few left the potential's cell as it was.", "The states at the Fermi level are averaged over about 0.1 eV.", "A label such as La1 counts that element's sites, in the structure's order.", "The formation energy is relative to double hcp La, grey Sn, black P (measured enthalpies usually start from red P or else from white P, which lies higher) and trigonal Se.", "Our list of phases has no other structure of this formula, so none was compared."], "structure": {"cell": {"a": 19.001, "b": 4.349, "c": 8.737, "beta": 103.4}, "sites": [["La", "4i", 0.1692, 0, 0.0964], ["La", "4i", 0.1706, 0, 0.5742], ["La", "4i", 0.4956, 0, 0.7418], ["Sn", "2a", 0, 0, 0], ["P", "4i", 0.3311, 0, 0.6634], ["Se", "2c", 0, 0, 0.5], ["Se", "4i", 0.3344, 0, 0.1686]], "relaxed_in": "r²SCAN+rVV10", "before_relaxation": {"source": "a calculated one from the Alexandria database", "space_group": "C2/m", "cell": {"a": 19.049, "b": 4.358, "c": 8.756, "beta": 103.34}, "sites": [["La", "4i", 0.17, 0, 0.0977], ["La", "4i", 0.171, 0, 0.5739], ["La", "4i", 0.4951, 0, 0.7402], ["Sn", "2a", 0, 0, 0], ["P", "4i", 0.3311, 0, 0.6634], ["Se", "2c", 0, 0, 0.5], ["Se", "4i", 0.3348, 0, 0.1685]]}}, "values": {"formation_energy_eV_per_atom": -1.928, "energy_above_hull_meV_per_atom": 32, "cohesive_energy_eV_per_atom": 5.6, "band_gap_eV": 0.0, "states_at_fermi_level_per_eV_per_atom": 0.35, "unenhanced_sommerfeld_coefficient_mJ_per_K2_per_mol_of_atoms": 0.83, "density_g_per_cm3": 5.92, "volume_Å3_per_atom": 29.26, "magnetic_order": "none", "formation_energy_with_spin_orbit_eV_per_atom": -1.93, "band_gap_with_spin_orbit_eV": 0.0, "states_at_fermi_level_with_spin_orbit_per_eV_per_atom": 0.35, "dimensions_of_bonding": 3, "is_polar": false, "nearest_neighbours_Å": {"La–P": 2.97, "La–Se": 3.05, "La–Sn": 3.12}, "neighbours": {"La1": "2 P at 3.02 Å, 3 Se (1 at 3.06 and 2 at 3.17 Å) and 1 Sn at 3.13 Å", "La2": "3 P (1 at 2.97 and 2 at 3.00 Å) and 3 Se (2 at 3.14 and 1 at 3.16 Å) [LaP₃Se₃ octahedron]", "La3": "1 P at 3.04 Å, 3 Se (2 at 3.05 and 1 at 3.14 Å) and 2 Sn at 3.12 Å [LaPSe₃, with angles of 89, 91, 92 and 179°]", "Sn": "6 La (4 at 3.12 and 2 at 3.13 Å) [octahedron]", "P": "6 La at 2.97 to 3.04 Å", "Se1": "6 La (4 at 3.05 and 2 at 3.16 Å)", "Se2": "6 La (1 at 3.06, 3 at 3.14 and 2 at 3.17 Å)"}, "lowest_mixture_of_other_formulas": [{"formula": "La3PSe2", "space_group": "C2/m", "share_of_atoms": 0.5, "formation_energy_eV_per_atom": -2.187, "structure_is_by_analogy": true}, {"formula": "La2PSe", "space_group": "R-3m", "share_of_atoms": 0.333, "formation_energy_eV_per_atom": -2.127, "structure_is_from": "Alexandria"}, {"formula": "LaSn", "space_group": "Cmcm", "share_of_atoms": 0.167, "formation_energy_eV_per_atom": -0.943, "structure_is_from": "the Materials Project"}], "energy_above_that_mixture_meV_per_atom": 32}, "notes_on_the_results": {"notes": ["Through its 2 P and 3 Se, La1 shares edges with 8 La, and corners with 9 La (La–P/Se–La 91 to 179°). Through its 3 P and 3 Se, La2 shares edges with 12 La, and corners with 6 La (La–P/Se–La 177 to 180°). Through its 1 P and 3 Se, La3 shares edges with 5 La, and corners with 10 La (La–P/Se–La 91 to 180°). That count leaves out Sn.", "No lower state came from starting with parallel spins."], "on_the_method": {"known_error": "On compounds with a large volume per atom in our tests, it missed measured formation enthalpies by 0.06 eV per atom and volumes by 1.7% on average. Its competing phases and elements may have used any of our builds. Put on one zero, their energies agreed within 0.13 meV per atom in nine of ten, but about one magnetic run in fifty ended in another state."}}, "run_times": {"relaxation_and_ground_state": ["The learned potential PET-MAD, first guess at the structure, which DFT may not use (12 atoms): 12 s on 4 vCPUs (AMD EPYC).", "r²SCAN+rVV10 single point (12 atoms, 36 k-points, spin-polarised): 24 s on 4 vCPUs (Intel Xeon).", "r²SCAN+rVV10 single point, 4 runs (12 atoms): from 7 s (96 k-points, light settings) to 17 s (288 k-points) on 16 vCPUs (AMD EPYC), summing to 50 s.", "r²SCAN+rVV10 relaxation (12 atoms, 135 k-points, 5 steps): 20 s on 16 vCPUs (AMD EPYC).", "r²SCAN+rVV10 single point with band energies (12 atoms, 135 k-points, bands at 196 k-points): 23 s on 16 vCPUs (AMD EPYC).", "r²SCAN+rVV10 single point with density of states (12 atoms, 80 k-points, 640-point k-mesh for the density of states): 22 s on 16 vCPUs (AMD EPYC).", "r²SCAN+rVV10+SOC single point with density of states (12 atoms, 80 k-points, 640-point k-mesh for the density of states): 81 s on 16 vCPUs (AMD EPYC).", "Together these used 55 vCPU-minutes."]}}